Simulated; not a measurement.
{"defect": "a vacancy of O", "place": "9.6 Å from the electrode's outer plane at interface 2, in the amorphous Al₂O₃", "stack": "amorphous Al₂O₃ between Mo(110) electrodes with 6.2 more O per nm²", "series": ["A vacancy of O, in a stack of amorphous Al₂O₃ between Mo(110) electrodes with 6.2 more O per nm², by its depth", "A vacancy of O in the middle of the oxide, for amorphous Al₂O₃ between electrodes, by the electrode"], "model": "The clean cell has 259 atoms and an area of 112 Å², with sides of 10.3 and 10.9 Å. It repeats the electrode and the oxide with no vacuum, so it's a shorted capacitor with two interfaces, whose outer planes of metal are 19.3 Å apart. The electrode is 5 atomic planes of bcc Mo(110). It has r²SCAN's lattice. The oxide has 7 O atoms beyond its formula for each interface. So thin a glass lies partly in layers along the electrodes. The learned potential PET-MAD melted the oxide and cooled it over 19 ps to its bulk's density, with springs that kept the electrode whole and the layers from mixing. r²SCAN took one of 3 such stacks, in which less space charge was frozen than in the lowest, tried 14 local disturbances on it (none of the last round lowered it by over 0.06 eV), and relaxed its atoms and period. It is one model, and a real interface has many structures. A barrier comes from a straight line through the oxide's inner potentials, extended towards the metal, though in a glass they can bend. ", "method": "Plane-wave PAW DFT, with waves that fade out about a cutoff of 510 eV and end at 561, a shifted 2×2×1 k-mesh and 0.2 eV of Gaussian smearing, extrapolated to none. The meta-GGA r²SCAN and the screened hybrid HSE06 each relaxed all the atoms, and the meta-GGA LAK is a single point on r²SCAN's structures. Each functional's last run had a search for lower electronic states, and a free spin unless a note says otherwise. A hybrid gives the oxide the widest gap of these, and is the least suited to the metal. The learned potential PET-MAD relaxed 16 starts at this site. r²SCAN relaxed 4 of the resulting forms and the unrelaxed site, and then the lowest with its ions moved as for a higher and a lower charge. HSE06 began from r²SCAN's lowest, from any near rival of another charge, from the unrelaxed site, and with those moves if a level lay near the Fermi level. Before r²SCAN's lowest form was chosen, another learned potential relaxed 64 distortions of the best so far, and r²SCAN relaxed 3 of the new forms that it gave. The lattice is the clean stack's. Every formation energy includes r²SCAN's step to a 4×4×1 mesh, which is −0.03 eV. The oxide's band edges are its bulk's in the same functional, lined up by the potential at its inner atoms. A glass's lie in the tails of its bands. The cell is neutral, so any charge on the defect comes from the electrodes, whose Fermi level sets it. Every value is for this cell's 8.9 × 10¹³ defects per cm², with no correction to a lone defect. Inside the oxide that density favours smaller charges, lowers a positive defect's levels and raises a negative one's. No value has vibrations or temperature.", "known_errors": "Against 10 measured barriers for electrons, in stacks with stoichiometric interfaces, HSE06 was 1.34 eV off on average (42% of their size), mostly too low. That failed our check, as it did no better between like cases than predicting no change. Against 8 measured barriers for electrons, in stacks with oxidised interfaces, HSE06 was 0.80 eV off on average (25% of their size), mostly too low. That failed our check, as it did no better between like cases than predicting no change. A defect's shift of the barrier had the measured sign in 9 of 9 cases in HSE06, as a median over sites, though 7 of those medians were under 0.1 eV. No formation energy or size of a shift was checked. Where this model's barriers differ from a real gate's, a defect inside the oxide can take another charge there, and its energy differs by about its charge times that. In r²SCAN, doubling the cell's area (at one k-point) lowered the formation energies of charged defects inside the oxide by 0.07 to 0.21 eV in HfO₂ (four cases, averaging 3.5% of their mean size) and by 0.4 to 0.5 eV in SiO₂ (three, 23%). It moved two in amorphous Al₂O₃ by −0.1 and +0.7 eV, the second of which had rebuilt the small cell's glass, and two at an interface by up to 0.06 eV. A harder search, from other random starts, agreed within 0.02 eV in 22 of 23 sampled cases, and lowered one O vacancy in a glass by 1.4 eV (23%). Both used only PET-MAD. Further starts from another learned potential lowered 5 of 50 cases by over 0.1 eV, by a median of 0.4 eV (19%) and up to 4.8, and the method says whether this case had those. No search annealed, so a lower form can still be missed, above all in a glass.", "notes": ["In HSE06 and r²SCAN the bonding also changed over 5 Å from the defect (7 bonds), which is particular to this model, and the bands' shifts include that dipole. Atoms there moved by up to 1.2 Å, so in another cell the energy could differ by half an eV or more.", "In HSE06, LAK and r²SCAN the program warned that some Bader basins are unstable, as they can be in a metal, so those atoms' charges are less sure."], "conventions": "A formation energy exchanges atoms with O₂ molecules. Edges and peaks count from the Fermi level, and the near atoms' places from the defect, with z rising through the oxide from interface 1 to 2. The barrier runs from the Fermi level to the oxide's conduction edge, and HSE06's is for its own relaxed stack. The bands' shift fades towards a far electrode because the two are shorted. A peak is one in the density of Kohn–Sham states on the oxide's atoms near the defect, between −5 and +2.8 eV, and isn't a charge transition level. An orbital of both spins that lay wholly on those atoms would count as two states. The defect's charge state counts from the clean site, and is inferred from the count of electrons, the spin and the electrode's gain of Bader electrons, where those agree. Other charge states are given if they were found within 0.7 eV in r²SCAN, or 0.35 in HSE06. The electrode's gain is a tenth to four fifths of the charge, since the oxide's polarisation offsets part of it, and its outer layer can take part. The energy of moving this site's O atom elsewhere is the vacancy's formation energy plus that of the O in its new place, in a separate cell with r²SCAN's structure, so the two don't interact. A negative scavenging energy means that the electrode's interior would take it. An O that is added at the interface often takes another's site and pushes that one along it or into the oxide, so its energy depends on this model's structure.", "the_site_in_the_clean_stack_in_r²SCAN": [{"atom": "O137", "bonds_angstrom": ["Al 1.76", "Al 1.77", "Al 1.94"], "bader_charge": -1.72}], "formation_energy_eV": {"HSE06": 5.89, "LAK": 6.43, "r²SCAN": 6.37}, "inferred_charge_state": {"HSE06": "0", "LAK": "0", "r²SCAN": "0"}, "scavenging_energies_eV": {"between the electrode's inner atoms": {"HSE06": 5.2, "LAK": 5.41, "r²SCAN": 5.24}}, "moving_its_O_to_the_nearer_interface_eV": {"HSE06": 1.99, "LAK": 2.37, "r²SCAN": 2.27}, "electron_barrier_of_the_clean_interface_eV": {"HSE06": 1.6, "LAK": 1.44, "r²SCAN": 1.4}, "agreement_of_the_functionals": {"formation_energy": "the same sign in all, with a spread of 0.54 eV, or 9% of its mean size"}, "relaxed_structure": {"HSE06": {"bonds_angstrom": {"Al132": {"O196": 1.77, "O139": 1.8, "O151": 1.83, "Al119": 2.48}, "Al119": {"O208": 1.73, "O82": 1.79, "O219": 1.85, "Al132": 2.48}, "Al148": {"O154": 1.77, "O82": 1.78, "O184": 1.83, "O121": 1.83}}, "distances_across_the_vacancy_angstrom": {"Al119–Al148": {"now": 2.79, "clean": 2.62}, "Al132–Al119": {"now": 2.48, "clean": 2.8}, "Al132–Al148": {"now": 3.91, "clean": 3.52}}, "new_bonds_between_host_atoms_angstrom": {"Mo2–O153": 2.51, "Mo8–O203": 2.41, "Mo9–O203": 2.45, "O104–Al176": 2.04, "O117–Al192": 1.95, "Al132–O151": 1.83, "Al186–O190": 1.79, "Al186–O212": 2.03}, "broken_bonds_angstrom": {"Mo4–O156": 3.13, "Mo80–O165": 2.9, "O117–Al132": 3.86, "Al123–O190": 3.15, "O151–Al204": 2.52, "Al186–O206": 2.65, "Al194–O233": 2.8, "O203–Al229": 2.98}, "largest_move_of_a_host_atom_angstrom": {"within 5 Å": 1.46, "beyond": 1.17}, "near_atoms_angstrom": {"Al132": [0.84, 0.44, -1.38], "Al119": [-0.79, 1.47, 0.18], "Al148": [-0.96, -0.75, 1.88], "O82": [-1.94, 0.6, 1.25], "O121": [-1.19, -2.15, 0.72], "O208": [0.22, 2.24, 1.35], "O154": [0.53, -0.22, 2.67], "O196": [2.05, -0.81, -1.73], "O151": [-0.22, 0.35, -2.88], "O139": [1.1, 2.2, -1.62], "Al228": [1.5, 1.34, 2.35], "O219": [-1.54, 2.5, -1.17], "Al126": [-1.38, -0.95, -2.72], "O91": [-0.27, -2.23, -2.27], "Al167": [-0.57, -3.13, -0.77], "O98": [-2.83, -0.61, -1.78], "O239": [1.28, -3.18, -0.43], "O184": [-1.55, -1.86, 3.2]}}, "r²SCAN": {"bonds_angstrom": {"Al132": {"O196": 1.77, "O139": 1.8, "O151": 1.84, "Al119": 2.48}, "Al119": {"O208": 1.73, "O82": 1.79, "O219": 1.84, "Al132": 2.48}, "Al148": {"O154": 1.77, "O82": 1.78, "O121": 1.82, "O184": 1.83}}, "distances_across_the_vacancy_angstrom": {"Al119–Al148": {"now": 2.78, "clean": 2.62}, "Al132–Al119": {"now": 2.48, "clean": 2.8}, "Al132–Al148": {"now": 3.87, "clean": 3.52}}, "new_bonds_between_host_atoms_angstrom": {"Mo2–O153": 2.51, "Mo8–O203": 2.44, "Mo9–O203": 2.47, "O104–Al176": 2.05, "O117–Al192": 1.95, "Al132–O151": 1.84, "Al186–O190": 1.8, "Al186–O212": 2.09}, "broken_bonds_angstrom": {"Mo80–O165": 2.88, "O117–Al132": 3.83, "Al123–O190": 3.15, "O151–Al204": 2.48, "Al186–O206": 2.56, "Al194–O233": 2.72, "O203–Al229": 2.97}, "largest_move_of_a_host_atom_angstrom": {"within 5 Å": 1.46, "beyond": 1.14}}, "r²SCAN's other form, which is the lowest in LAK": {"bonds_angstrom": {"Al132": {"O196": 1.8, "O139": 1.8, "O117": 1.84, "Al119": 2.49}, "Al119": {"O208": 1.73, "O82": 1.79, "O219": 1.81, "Al132": 2.49}, "Al148": {"O82": 1.72, "O154": 1.75, "O121": 1.79, "O184": 1.86}}, "distances_across_the_vacancy_angstrom": {"Al119–Al148": {"now": 2.76, "clean": 2.62}, "Al132–Al119": {"now": 2.49, "clean": 2.8}, "Al132–Al148": {"now": 3.62, "clean": 3.52}}, "largest_move_of_a_host_atom_angstrom": {"within 5 Å": 0.21, "beyond": 0.09}}}, "other_minima_without_the_electronic_search": {"HSE06": [{"eV_higher": 0.27}], "r²SCAN": [{"eV_higher": 0.08}, {"eV_higher": 0.77}, {"eV_higher": 0.93}]}, "electrons": {"HSE06": {"oxide_edges_nearest_the_defect_in_the_clean_stack_eV": {"valence": -3.79, "conduction": 1.64}, "those_edges_as_the_layer_of_defects_shifts_them_eV": {"valence": -4.03, "conduction": 1.41}, "peaks_that_it_adds_in_that_gap": [{"eV": -1.95, "state": "filled", "states_on_the_near_atoms": 1.9, "mostly_on": ["Al132", "Al119"]}], "bader_electrons_gained_by_the_electrode": -0.02, "bader_charges": {"Al132": 2.11, "Al119": 2.32, "Al148": 2.56}, "their_changes_from_the_clean_stack": {"Al132": -0.46, "Al119": -0.24, "Al148": -0.03}, "spin_on_the_near_atoms_muB": 0.0, "shift_of_the_oxide's_bands_eV_by_distance_from_that_interface": {"4 Å": 0.03, "6 Å": -0.13, "9 Å": -0.21, "13 Å": -0.22, "16 Å": -0.09}}, "LAK": {"oxide_edges_nearest_the_defect_in_the_clean_stack_eV": {"valence": -3.01, "conduction": 1.47}, "those_edges_as_the_layer_of_defects_shifts_them_eV": {"valence": -2.97, "conduction": 1.51}, "peaks_that_it_adds_in_that_gap": [{"eV": -1.2, "state": "filled", "states_on_the_near_atoms": 1.9, "mostly_on": ["Al132", "Al119"]}], "bader_electrons_gained_by_the_electrode": 0.0, "bader_charges": {"Al132": 2.32, "Al119": 2.34, "Al148": 2.57}, "their_changes_from_the_clean_stack": {"Al132": -0.27, "Al119": -0.24, "Al148": -0.03}, "spin_on_the_near_atoms_muB": 0.0, "shift_of_the_oxide's_bands_eV_by_distance_from_that_interface": {"4 Å": -0.02, "6 Å": -0.01, "9 Å": 0.04, "13 Å": 0.04, "16 Å": 0.02}}, "r²SCAN": {"oxide_edges_nearest_the_defect_in_the_clean_stack_eV": {"valence": -2.95, "conduction": 1.43}, "those_edges_as_the_layer_of_defects_shifts_them_eV": {"valence": -3.2, "conduction": 1.17}, "peaks_that_it_adds_in_that_gap": [{"eV": -1.54, "state": "filled", "states_on_the_near_atoms": 1.8, "mostly_on": ["Al132", "Al119"]}], "bader_electrons_gained_by_the_electrode": -0.05, "bader_charges": {"Al132": 2.13, "Al119": 2.35, "Al148": 2.57}, "their_changes_from_the_clean_stack": {"Al132": -0.45, "Al119": -0.22, "Al148": -0.03}, "spin_on_the_near_atoms_muB": 0.0, "shift_of_the_oxide's_bands_eV_by_distance_from_that_interface": {"4 Å": -0.01, "6 Å": -0.12, "9 Å": -0.24, "13 Å": -0.24, "16 Å": -0.1}}}, "run_times": ["search of the defect's forms with the learned potential PET-MAD, 3 runs (258 to 260 atoms): 132 to 298 s each on 16 vCPUs (AMD EPYC, Intel Xeon).", "relaxation with r²SCAN, 25 runs (258 to 260 atoms): 69 to 1,023 s each on 16 vCPUs (AMD EPYC, Intel Xeon).", "single point with r²SCAN, 9 runs (258 to 260 atoms): 272 to 1,396 s each on 16 vCPUs (AMD EPYC, Intel Xeon).", "relaxations with a learned potential, and not DFT, 3 runs (258 to 260 atoms): 9 to 14 s each on one shared H100.", "single point with HSE06 (259 atoms): 155 s on one H200.", "relaxation with HSE06, 3 runs (258 to 259 atoms): 38 to 46 s each on one H100.", "single point with HSE06, 5 runs (258 to 260 atoms): 148 to 203 s each on one H100.", "relaxation with HSE06, 2 runs (258 to 259 atoms): 29 to 41 s each on one H200.", "single point with LAK, 5 runs (258 to 260 atoms): 894 to 2,914 s each on 16 vCPUs (AMD EPYC, Intel Xeon).", "survey of an interstitial's places with the learned potential PET-MAD, 2 runs (260 atoms): 127 to 163 s each on 16 vCPUs (AMD EPYC, Intel Xeon).", "single point with PBEsol, 3 runs (259 to 260 atoms): 379 to 781 s each on 16 vCPUs (AMD EPYC)."]}